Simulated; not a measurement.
{"formula": "LaPd4In2", "space_group": "I4/mmm", "property": "surface energy and work function", "of": {"face": "(0 0 1)", "termination": "half a plane of In, with LaPd4 at 1.44 Å beneath it as cut"}, "method": {"name": "r²SCAN on a slab", "program": "dft", "known_error": "In our r²SCAN tests, work functions were 0.2 eV too low on average and up to 0.7 (37 faces of 16 crystals), and five elements' mean surface energies within 21% of measurement; compounds' are untested."}, "notes": ["The surface stress is rough: in our test on one face of a metal, it went from 0.8 to 1.9 N/m with the mesh and the thickness.", "The cut leaves half of one plane on each side, and a face that ends in a whole plane can have very different values.", "The cut breaks 17.0 La–Pd (3.47 Å), 17.0 Pd–In (2.86 Å), 8.5 Pd–Pd (3.03 Å) and 4.3 In–In (2.87 Å) bonds per nm², for the two new faces together.", "The slab is bare and stoichiometric. A learned potential (PET-OMat) chose its cut and starting positions, from which r²SCAN relaxed it. A reconstruction may have been missed, and no other thickness was tried."], "values": {"surface_energy_J_per_m2": 1.15, "work_function_eV": 4.11, "tensile_surface_stress_averaged_over_directions_N_per_m": 0.1, "outer_atoms_move_out_from_slab_middle_A": {"In": -0.05}}, "structure": {"cell": {"a": 6.85, "c": 5.748}, "sites": [["La", "2a", 0, 0, 0], ["Pd", "8h", 0.2987, 0.2987, 0], ["In", "4d", 0, 0.5, 0.25]], "relaxed_in": "r²SCAN", "starting_structure": "a calculated one from the Alexandria database", "slab": {"atoms": 56, "thickness_A": 11.5, "surface_cell": {"a": 6.85, "b": 13.7, "gamma": 90.0}}}, "ground_state": {"method": "r²SCAN", "program": "dft", "energy_above_hull_meV_per_atom": 0, "magnetic_order": "none"}, "notes_on_the_results": {"notes": ["Another cut of this face gives 1.18 J/m², as the mean of its two sides."]}, "run_times": {"this_property": ["The learned potential PET-OMat, first guess at the structure, which DFT may not use (7 atoms): 8 s on 4 vCPUs (AMD EPYC).", "The learned potential PET-OMat, screening and relaxations of candidate slabs, 4 runs (at most 112 atoms): from 29 s (1 face) to 3.0 min (12 faces) on 16 vCPUs, summing to 5.3 min.", "r²SCAN relaxation in a fixed cell, 5 runs (cell with vacuum, 4 steps): from 24 s (28 atoms, 36 k-points) to 1.8 min (28 atoms, 49 k-points) on 16 vCPUs, summing to 5.7 min.", "r²SCAN single point, 7 runs: from 19 s (21 atoms, 100 k-points, cell with vacuum) to 83 s (56 atoms, 32 k-points, cell with vacuum) on 16 vCPUs (AMD EPYC), summing to 5.0 min.", "r²SCAN single point, 3 runs (7 atoms): from 68 s (1,400 k-points) to 73 s (1,472 k-points) on 4 vCPUs (Intel Xeon), summing to 3.6 min.", "Together these used 4.5 vCPU-hours.", "These runs were for 5 cuts of its faces together."]}}